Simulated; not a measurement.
{"formula": "CsLiTcI6", "space_group": "P312", "property": "refractive index and optical absorption", "method": {"name": "r²SCAN+rVV10 by independent particles, moved to HSE06's gap, without excitons, local fields, phonons or spin–orbit coupling", "program": "dft", "known_error": "We have no test on magnets, and in our tests on 54 other crystals with direct gaps over 1.2 eV, it missed the refractive index measured below the gap by 3% on average."}, "notes": ["In a magnet one shift for all transitions is crude, and those within an ion's own shell, which colour many such crystals, are missing. Its magnetic order, with its orbitals, has less symmetry than the given structure, and so adds to any difference between polarisations. Domains, or warmth, would average that part out. If p, d or f levels of I form a band edge, spin–orbit coupling mixes them, which can brighten a weak or forbidden transition, though not one that parity forbids, and can shrink the spread between polarisations.", "Spin–orbit coupling, which is left out, may change the gap and this spectrum.", "The onsets share the error of HSE06's gap. In our one test on a magnet of a 4d or 5d metal HSE06's gap was about 2 eV wider than the measured one, and in 44 magnetic insulators of 3d metals it missed by 0.7 eV on average.", "The remaining notes are on the crystal's structure and ground state.", "Without a U, the gap in r²SCAN+rVV10 of a compound with moments on an open d shell can be several times too narrow.", "With spin–orbit coupling a gap in r²SCAN+rVV10 is usually too narrow, so it needn't be nearer the real one than the gap without.", "r²SCAN+rVV10 can choose the wrong magnetic order, or give one to a crystal that really has none."], "caution": "Some of these results are doubtful; see the notes after them.", "structure": {"cell": {"a": 7.273, "c": 8.622}, "sites": [["Cs", "1a", 0, 0, 0], ["Li", "1d", "1/3", "2/3", 0.5], ["Tc", "1f", "2/3", "1/3", 0.5], ["I", "6l", 0.3688, 0.0178, 0.6842]], "relaxed_in": "r²SCAN+rVV10", "starting_structure": "a calculated one from the Alexandria database"}, "values": {"refractive_index_at_long_wavelengths": 2.18, "electronic_permittivity": 4.75, "refractive_index_at_589_nm": 2.91, "refractive_index_at_589_nm_by_polarisation": {"across c": 3.12, "along c": 2.46}, "birefringence_at_long_wavelengths": 0.094, "birefringence_at_589_nm": 0.814, "abbe_number": null, "onset_of_direct_absorption_at_1_per_μm_eV": 2.04, "onset_above_band_gap_eV": 0.02, "onset_of_direct_absorption_at_10_per_μm_eV": 2.15, "direct_absorption_at_589_nm_per_μm": 6.7, "efficiency_of_an_ideal_solar_cell_0.5_μm_thick_by_direct_absorption_percent": 21.7}, "ground_state": {"method": "r²SCAN+rVV10", "program": "dft", "energy_above_hull_meV_per_atom": 91, "magnetic_order": "antiferromagnetic"}, "notes_on_the_results": {"notes": ["Every transition is moved up by 0.66 eV, which makes the least direct gap 2.04 eV, as in HSE06. That is also its band gap, to within 0.02 eV.", "The transition across r²SCAN+rVV10's least direct gap is weak: its Kane energy 2|p|²/m is 0.22 eV, as a mean over polarisations (0.32 across c and 0.02 along c). That is summed over the 2 transitions within about 0.03 eV of the lowest. The first transition at that point whose mean Kane energy is 1 eV or more lies 1.35 eV higher.", "Some polarisation reaches 1 per μm at 2.04 eV, and at 2.15 eV all of them do, a spread of 0.11 eV. By axis, it is first reached at 2.04 eV across c and 2.15 eV along c.", "Up to 9 eV, the mean ε₂, smoothed by 0.1 eV, has 6 peaks, of which the lowest in energy and the most prominent are 3.3 at 2.2 eV, 4.7 at 2.9 eV, 3.2 at 4.9 eV and 3.2 at 5.5 eV.", "Light of 589 nm lies above the direct gap, so the index there is the real part of a complex one, which we haven't tested and which can change fast with the wavelength. The mean index doesn't rise from 656 nm to 486, where it is 2.54 and 2.39, so it has no Abbe number.", "Sunlight (AM1.5G) offers 14.1 mA/cm² above the band gap of 2.02 eV, of which a film 500 nm thick on a mirror, with no reflection at its front, absorbs 13.7. With only the radiative loss of a perfect absorber with that gap, a film's efficiency would be 21.7%.", "The order of its spins splits polarisations that the given structure makes alike, so the spread of the onsets is unsure, and the birefringence may owe something to that order."]}, "run_times": {"this_property": ["HSE06 single point with band energies (18 atoms, 12 k-points, bands at 4 k-points, spin-polarised): 3.1 min on 32 vCPUs (Intel Xeon).", "r²SCAN+rVV10 single point with independent-particle optics (18 atoms, 96 k-points, 269 bands, k·p interpolation between the k-points, spin-polarised): 6.7 min on 16 vCPUs (Intel Xeon).", "r²SCAN+rVV10 single point with independent-particle optics (18 atoms, 96 k-points, 1 k-point for the optics, 43 empty bands, spin-polarised): 4.1 min on 16 vCPUs (Intel Xeon).", "Together these used 4.6 vCPU-hours."]}}